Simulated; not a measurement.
{"formula": "CrNiP", "space_group": "P-62m", "property": "electric field gradients and quadrupole couplings", "method": {"name": "r²SCAN", "program": "our DFT code", "known_error": "In our tests on 74 crystals, none a known magnet or with a U, 83 quadrupole couplings lay typically 10% from the measured ones, but small ones can be far off, and in four salts with nearly degenerate d orbitals Fe's Mössbauer splittings were mostly 1.6 to 3 times too large."}, "notes": ["The gradients are for atoms at rest. Vzz is the tensor's principal value of largest size. A coupling is the size of eQVzz/h, for the isotope's tabulated quadrupole moment Q (Stone, IAEA, INDC(NDS)-0833, 2021). A site's number counts its element's sites in the structure's order.", "The gradient at Ni is less sure than the known error says. In our repeats of gradients over 0.3 × 10²¹ V/m² that passed our other checks, our DFT code's and VASP's sizes differed by over a quarter at 17 of 48 sites of Ni and 12 of 44 of Ir, against 4% of all others.", "The gradients are those of the magnetic state, whose order, uneven filling of the orbitals or slight distortion can give a site a gradient or an asymmetry that the structure's symmetry forbids. Where it makes a site's atoms differ, the largest is given. An NQR line leaves out the hyperfine field of that order, which would split it.", "The remaining notes are on the crystal's structure and ground state.", "A real form can lie above another if it is made at high pressure or temperature. DFT can also misrank two forms, as r²SCAN puts rutile above anatase, and hcp Co above bcc.", "r²SCAN puts the magnetic metals Cr, Fe and Co too low in energy beside many of their compounds, so one that has been made can seem unstable, most of all where that element is among its competing phases.", "r²SCAN can give a metal moments that are too large, or that the real one lacks, and can choose the wrong order.", "r²SCAN's large moments on Cr made several metals' volumes over 5% too large in our tests."], "caution": "Some of these results are doubtful; see the notes after them.", "values": {"sites": {"Cr": {"Vzz_1e21_V_per_m2": 1.01, "asymmetry": 0.46, "Vzz_axis": "along c", "isotope": "53Cr", "quadrupole_coupling_size_MHz": 3.67, "highest_NQR_line_MHz": 1.9}, "Ni": {"Vzz_1e21_V_per_m2": 1.21, "asymmetry": 0.21, "isotope": "61Ni", "quadrupole_coupling_size_MHz": 4.73, "highest_NQR_line_MHz": 2.38}, "P1": {"Vzz_1e21_V_per_m2": 1.28, "asymmetry": 0.0}, "P2": {"Vzz_1e21_V_per_m2": -0.62, "asymmetry": 0.0}}}, "structure": {"cell": {"a": 5.953, "c": 3.502}, "sites": [["Cr", "3f", 0.4033, 0, 0], ["Ni", "3g", 0.7441, 0, 0.5], ["P", "1a", 0, 0, 0], ["P", "2d", "1/3", "2/3", 0.5]], "relaxed_in": "r²SCAN", "starting_structure": "a calculated one from the Materials Project"}, "ground_state": {"method": "r²SCAN", "program": "our DFT code", "energy_above_hull_meV_per_atom": 19, "magnetic_order": "ferromagnetic"}, "notes_on_the_results": {"notes": ["By Löwdin's projections, Cr's d orbitals hold 5.13 electrons, and dxy + dx²−y² − (dxz + dyz)/2 − dz² is +0.07, with z along the axis of Vzz. These counts move charge from anions to cations, so they compare only between sites with like neighbours, and to about 0.03 electron. A positive imbalance makes Vzz more positive, but uneven p orbitals, which aren't counted, often outweigh it.", "At Ni, P1 and P2, a coarser mesh of k-points may change the gradient by up to a quarter, or by 0.04 × 10²¹ V/m² where it is small.", "The remaining notes are on the crystal's structure and ground state.", "The crystal lies 19 meV per atom above another structure of this formula, one from the Materials Project in space group Pnma."]}, "run_times": {"this_property": ["Our DFT code, r²SCAN single point with electric field gradients, 2 runs (9 atoms, spin-polarised): 62 s (2,178 k-points) and 86 s (4,508 k-points) on 16 vCPUs (AMD EPYC).", "Our DFT code, r²SCAN single point (9 atoms, 1,134 k-points, spin-polarised): 89 s on 4 vCPUs (AMD EPYC).", "Together these used 45 vCPU-minutes."]}}